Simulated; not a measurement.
{"series": "on hydroxylated rutile SnO₂(110), with 4.7 terminal OH and 4.7 bridging OH per nm²: first InL₃ binds at O–H and loses L as HL; and in this step H₂O replaces the grafted group's L with OH, releasing HL", "what_changes": "the ligand L", "about": "These values are gathered from the members' own records, and the series may have further members that aren't given here. A pair of members is compared in the methods that have both. The methods disagree on it if two put it in opposite orders, each by more than any stated margin, and it's otherwise too close to tell if one is within that margin. Signs are counted likewise. A percentage is null where the mean size is within the margin. Agreement between methods doesn't show that they're right.", "quantities": [{"quantity": "the barrier from the lowest earlier minimum on the surface to the saddle, in eV"}, {"quantity": "the largest rise on the whole way from the reactants to the products, any desorption included, in eV", "methods_and_checks": ["Plane-wave PAW DFT on slabs in the DFT code, with no zero-point terms. A learned potential proposed the structures, r²SCAN+rVV10 converged them, and any other method is a single point on those. This sort of step missed our check against measurements. Against 4 measured apparent activation energies, of silanes with silica's OH and of water with Al–CH₃, with zero-point terms added, r²SCAN+rVV10 was off by 0.27 eV on average (31% of their mean size), and too low in 2. On the same structures the error was 0.26 eV (30%) in HSE06-D3(BJ), 0.28 eV (33%) in rev-vdW-DF2, 0.48 eV (56%) in RPBE. Of 5 differences over 0.3 eV between those cases, r²SCAN+rVV10 had the right sign in 3, and was off by 0.45 eV (55%) on average. One reference was measured in supercritical CO₂, and one is our slope through two measured rates. No barrier of a metal precursor, or on a nitride, was checked. As a rough test of energies, one molecule's ligand exchanges in r²SCAN+rVV10 released this share of a whole cycle's measured heat, which includes the film's condensation: 72% for Al₂O₃. RPBE has no dispersion term, so can put a state that dispersion binds, as it does a large adsorbed molecule, far too high. The methods' agreement is therefore also counted without it."], "members": [{"member": "Cl", "note": "Other bonds changed too, so its value isn't this step's."}, {"member": "Et", "note": "Its own record lists a doubt.", "r²SCAN+rVV10": 0.93, "HSE06-D3(BJ)": 1.07, "rev-vdW-DF2": 0.99, "RPBE": 1.13}, {"member": "Me", "note": "Its own record lists a doubt.", "r²SCAN+rVV10": 1.06, "HSE06-D3(BJ)": 1.23, "rev-vdW-DF2": 1.16, "RPBE": 1.23, "ωB97M-V": 1.22}, {"member": "NMe₂", "note": "Its own record lists a doubt. A ligand on its prepared surface had taken a further hydrogen.", "r²SCAN+rVV10": 0.9, "HSE06-D3(BJ)": 0.8, "rev-vdW-DF2": 0.76, "RPBE": 0.3}, {"member": "acac", "note": "Other bonds changed too, so its value isn't this step's."}], "agreement": {"margin": 0.03, "all methods but RPBE": {"on_each_member's_sign": {"agree": 3, "disagree": 0}, "on_each_pair's_order": {"agree": 2, "disagree": 0, "too_close_to_tell": 1}}, "all methods": {"on_each_member's_sign": {"agree": 3, "disagree": 0}, "on_each_pair's_order": {"agree": 2, "disagree": 0, "too_close_to_tell": 1}}, "HSE06-D3(BJ) against r²SCAN+rVV10": {"on_each_member's_sign": {"agree": 3, "disagree": 0}, "on_each_pair's_order": {"agree": 2, "disagree": 0, "too_close_to_tell": 1}, "mean_difference": 0.07, "mean_absolute_difference_as_percent_of_the_mean_size": 14.2, "mean_absolute_difference_in_changes_between_members_as_percent_of_their_mean_size": 168.7}, "rev-vdW-DF2 against r²SCAN+rVV10": {"on_each_member's_sign": {"agree": 3, "disagree": 0}, "on_each_pair's_order": {"agree": 2, "disagree": 0, "too_close_to_tell": 1}, "mean_difference": 0.00667, "mean_absolute_difference_as_percent_of_the_mean_size": 10.4, "mean_absolute_difference_in_changes_between_members_as_percent_of_their_mean_size": 150.0}, "RPBE against r²SCAN+rVV10": {"on_each_member's_sign": {"agree": 3, "disagree": 0}, "on_each_pair's_order": {"agree": 2, "disagree": 0, "too_close_to_tell": 1}, "mean_difference": -0.0767, "mean_absolute_difference_as_percent_of_the_mean_size": 33.6, "mean_absolute_difference_in_changes_between_members_as_percent_of_their_mean_size": 500.0}}}, {"quantity": "the saddle's energy from the gas, in eV"}, {"quantity": "the adsorption energy, in eV", "methods_and_checks": ["Plane-wave PAW DFT on slabs in the DFT code, with no zero-point terms. A learned potential proposed the structures, r²SCAN+rVV10 converged them, and any other method is a single point on those. This sort of step missed our check against measurements. Against 4 measured apparent activation energies, of silanes with silica's OH and of water with Al–CH₃, with zero-point terms added, r²SCAN+rVV10 was off by 0.27 eV on average (31% of their mean size), and too low in 2. On the same structures the error was 0.26 eV (30%) in HSE06-D3(BJ), 0.28 eV (33%) in rev-vdW-DF2, 0.48 eV (56%) in RPBE. Of 5 differences over 0.3 eV between those cases, r²SCAN+rVV10 had the right sign in 3, and was off by 0.45 eV (55%) on average. One reference was measured in supercritical CO₂, and one is our slope through two measured rates. No barrier of a metal precursor, or on a nitride, was checked. As a rough test of energies, one molecule's ligand exchanges in r²SCAN+rVV10 released this share of a whole cycle's measured heat, which includes the film's condensation: 72% for Al₂O₃. RPBE has no dispersion term, so can put a state that dispersion binds, as it does a large adsorbed molecule, far too high. The methods' agreement is therefore also counted without it."], "members": [{"member": "Cl", "note": "Its own record lists a doubt.", "r²SCAN+rVV10": -1.01, "HSE06-D3(BJ)": -0.91, "rev-vdW-DF2": -0.84, "RPBE": -0.42, "ωB97M-V": -0.9}, {"member": "Et", "note": "Its own record lists a doubt. In its adsorbed state a bond of the surface's own has already changed.", "r²SCAN+rVV10": -0.79, "HSE06-D3(BJ)": -0.76, "rev-vdW-DF2": -0.74, "RPBE": -0.38}, {"member": "Me", "note": "Its own record lists a doubt.", "r²SCAN+rVV10": -0.77, "HSE06-D3(BJ)": -0.73, "rev-vdW-DF2": -0.71, "RPBE": -0.3, "ωB97M-V": -0.69}, {"member": "NMe₂", "note": "Its own record lists a doubt. A ligand on its prepared surface had taken a further hydrogen.", "r²SCAN+rVV10": -1.01, "HSE06-D3(BJ)": -0.89, "rev-vdW-DF2": -0.92, "RPBE": -0.36}, {"member": "acac", "note": "Its own record lists a doubt.", "r²SCAN+rVV10": -0.79, "HSE06-D3(BJ)": -0.74, "rev-vdW-DF2": -0.73, "RPBE": -0.27}], "agreement": {"margin": 0.03, "all methods but RPBE": {"on_each_member's_sign": {"agree": 5, "disagree": 0}, "on_each_pair's_order": {"agree": 6, "disagree": 0, "too_close_to_tell": 4}}, "all methods": {"on_each_member's_sign": {"agree": 5, "disagree": 0}, "on_each_pair's_order": {"agree": 5, "disagree": 1, "too_close_to_tell": 4}}, "HSE06-D3(BJ) against r²SCAN+rVV10": {"on_each_member's_sign": {"agree": 5, "disagree": 0}, "on_each_pair's_order": {"agree": 6, "disagree": 0, "too_close_to_tell": 4}, "mean_difference": 0.068, "mean_absolute_difference_as_percent_of_the_mean_size": 7.8, "mean_absolute_difference_in_changes_between_members_as_percent_of_their_mean_size": 34.3}, "rev-vdW-DF2 against r²SCAN+rVV10": {"on_each_member's_sign": {"agree": 5, "disagree": 0}, "on_each_pair's_order": {"agree": 6, "disagree": 0, "too_close_to_tell": 4}, "mean_difference": 0.086, "mean_absolute_difference_as_percent_of_the_mean_size": 9.8, "mean_absolute_difference_in_changes_between_members_as_percent_of_their_mean_size": 38.6}, "ωB97M-V against r²SCAN+rVV10": {"on_each_member's_sign": {"agree": 2, "disagree": 0}, "on_each_pair's_order": {"agree": 1, "disagree": 0}, "mean_difference": 0.095, "mean_absolute_difference_as_percent_of_the_mean_size": 10.7, "mean_absolute_difference_in_changes_between_members_as_percent_of_their_mean_size": 12.5}, "RPBE against r²SCAN+rVV10": {"on_each_member's_sign": {"agree": 5, "disagree": 0}, "on_each_pair's_order": {"agree": 5, "disagree": 0, "too_close_to_tell": 5}, "mean_difference": 0.528, "mean_absolute_difference_as_percent_of_the_mean_size": 60.4, "mean_absolute_difference_in_changes_between_members_as_percent_of_their_mean_size": 85.7}}}, {"quantity": "the reaction energy, in eV", "methods_and_checks": ["Plane-wave PAW DFT on slabs in the DFT code, with no zero-point terms. A learned potential proposed the structures, r²SCAN+rVV10 converged them, and any other method is a single point on those. This sort of step missed our check against measurements. Against 4 measured apparent activation energies, of silanes with silica's OH and of water with Al–CH₃, with zero-point terms added, r²SCAN+rVV10 was off by 0.27 eV on average (31% of their mean size), and too low in 2. On the same structures the error was 0.26 eV (30%) in HSE06-D3(BJ), 0.28 eV (33%) in rev-vdW-DF2, 0.48 eV (56%) in RPBE. Of 5 differences over 0.3 eV between those cases, r²SCAN+rVV10 had the right sign in 3, and was off by 0.45 eV (55%) on average. One reference was measured in supercritical CO₂, and one is our slope through two measured rates. No barrier of a metal precursor, or on a nitride, was checked. As a rough test of energies, one molecule's ligand exchanges in r²SCAN+rVV10 released this share of a whole cycle's measured heat, which includes the film's condensation: 72% for Al₂O₃. RPBE has no dispersion term, so can put a state that dispersion binds, as it does a large adsorbed molecule, far too high. The methods' agreement is therefore also counted without it."], "members": [{"member": "Cl", "note": "Its own record lists a doubt.", "r²SCAN+rVV10": 0.5, "HSE06-D3(BJ)": 0.57, "rev-vdW-DF2": 0.46, "RPBE": 0.52, "ωB97M-V": 0.6}, {"member": "Et", "note": "Its own record lists a doubt.", "r²SCAN+rVV10": -1.09, "HSE06-D3(BJ)": -0.97, "rev-vdW-DF2": -0.98, "RPBE": -1.12}, {"member": "Me", "note": "Its own record lists a doubt.", "r²SCAN+rVV10": -1.03, "HSE06-D3(BJ)": -0.91, "rev-vdW-DF2": -0.93, "RPBE": -0.9, "ωB97M-V": -0.92}, {"member": "NMe₂", "note": "Its own record lists a doubt. A ligand on its prepared surface had taken a further hydrogen. In RPBE another of its products lies lower.", "r²SCAN+rVV10": -0.49, "HSE06-D3(BJ)": -0.27, "rev-vdW-DF2": -0.35, "RPBE": -0.52}, {"member": "acac", "note": "Its own record lists a doubt.", "r²SCAN+rVV10": 0.57, "HSE06-D3(BJ)": 0.51, "rev-vdW-DF2": 0.35, "RPBE": -0.3}], "agreement": {"margin": 0.03, "all methods but RPBE": {"on_each_member's_sign": {"agree": 5, "disagree": 0}, "on_each_pair's_order": {"agree": 9, "disagree": 1}}, "all methods": {"on_each_member's_sign": {"agree": 4, "disagree": 1}, "on_each_pair's_order": {"agree": 9, "disagree": 1}}, "HSE06-D3(BJ) against r²SCAN+rVV10": {"on_each_member's_sign": {"agree": 5, "disagree": 0}, "on_each_pair's_order": {"agree": 9, "disagree": 1}, "mean_difference": 0.094, "mean_absolute_difference_as_percent_of_the_mean_size": 16.0, "mean_absolute_difference_in_changes_between_members_as_percent_of_their_mean_size": 12.6}, "rev-vdW-DF2 against r²SCAN+rVV10": {"on_each_member's_sign": {"agree": 5, "disagree": 0}, "on_each_pair's_order": {"agree": 9, "disagree": 1}, "mean_difference": 0.018, "mean_absolute_difference_as_percent_of_the_mean_size": 16.6, "mean_absolute_difference_in_changes_between_members_as_percent_of_their_mean_size": 17.9}, "ωB97M-V against r²SCAN+rVV10": {"on_each_member's_sign": {"agree": 2, "disagree": 0}, "on_each_pair's_order": {"agree": 1, "disagree": 0}, "mean_difference": 0.105, "mean_absolute_difference_as_percent_of_the_mean_size": 13.7, "mean_absolute_difference_in_changes_between_members_as_percent_of_their_mean_size": 0.7}, "RPBE against r²SCAN+rVV10": {"on_each_member's_sign": {"agree": 4, "disagree": 1}, "on_each_pair's_order": {"agree": 9, "disagree": 1}, "mean_difference": -0.156, "mean_absolute_difference_as_percent_of_the_mean_size": 29.3, "mean_absolute_difference_in_changes_between_members_as_percent_of_their_mean_size": 42.3}}}]}